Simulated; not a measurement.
{"formula": "Pd4SnSb", "space_group": "C2/m", "property": "plasma frequency and Fermi velocity", "method": {"name": "r²SCAN", "program": "The DFT code and BoltzTraP2 26.3.1", "known_error": "In our tests on 28 metals, its plasma frequencies missed the measured ones by 13% in the median and were mostly too high, most of all in the magnets Fe and FeSn, at 1.7 and 2.6 times the measured."}, "notes": ["BoltzTraP2 interpolated the bands from 514 irreducible k-points. The sums over the Fermi surface are at 300 K, without spin–orbit coupling. The plasma frequency is Drude's, unscreened. All electrons are taken to have one mean free path λ, which isn't calculated. Correlations that make electrons heavier are left out."], "structure": {"cell": {"a": 8.096, "b": 4.645, "c": 5.657, "beta": 90.69}, "sites": [["Pd", "4i", 0.1728, 0, 0.5929], ["Pd", "4i", 0.3296, 0, 0.0942], ["Sn", "2a", 0, 0, 0], ["Sb", "2d", 0, 0.5, 0.5]], "relaxed_in": "r²SCAN", "starting_structure": "a calculated one from the Alexandria database"}, "values": {"plasma_frequency_eV": 5.66, "rms_fermi_velocity_1e5_m_per_s": 7.06, "resistivity_times_mean_free_path_1e-16_ohm_m2": 11.4, "lowest_plasma_frequency_eV": 4.76, "highest_plasma_frequency_eV": 6.29, "resistivity_times_mean_free_path_along_best_axis_1e-16_ohm_m2": 9.21, "resistivity_times_mean_free_path_along_worst_axis_1e-16_ohm_m2": 15.0}, "ground_state": {"method": "r²SCAN", "program": "dft", "energy_above_hull_meV_per_atom": 63, "magnetic_order": "none"}, "notes_on_the_results": {"notes": ["The plasma frequency is 6.29 eV along b, 5.81 along a and 4.76 along c, with a root mean square of 5.66. On their own k-mesh, these sums have 0.44 states per eV and atom at the Fermi level.", "The resistivity times λ is 9.21 × 10⁻¹⁶ Ω m² along b, 11.3 along a and 15.0 along c, with a harmonic mean of 11.4.", "The remaining notes are on the crystal's structure and ground state.", "Another structure of this formula, one from Alexandria in space group Pnma, lies 50 meV per atom below the crystal."]}, "run_times": {"this_property": ["r²SCAN single point with band energies (6 atoms, 480 k-points, bands at 182 k-points): 25 s on 4 vCPUs (AMD EPYC).", "r²SCAN single point with band energies, 2 runs (6 atoms, 480 k-points): 6 s (bands at 514 k-points) and 10 s (bands at 320 k-points) on 16 vCPUs (AMD EPYC).", "BoltzTraP2, band interpolation and Boltzmann transport, 2 runs (6 atoms, 4 bands): 10 s (182 irreducible k-points) and 11 s (514 irreducible k-points) on 4 vCPUs (AMD EPYC).", "Together these used 7.3 vCPU-minutes."]}}